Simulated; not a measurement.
{"formula": "Rb2P3", "space_group": "Fmmm", "property": "phonon spectrum", "method": {"name": "harmonic phonons by finite displacements in r²SCAN+rVV10", "program": "The DFT code for the forces and phonopy 4.13 for the interpolation, with our own scripts for the force constants and sums", "known_error": "In our tests of r²SCAN on insulators without moments, the highest optical frequency at Γ, without any longitudinal shift, was typically 1.3% from the measured one (91 crystals) and the entropy at 298 K 1.2% (62), with nine in ten within about 6 and 4%, but one soft polar mode was 30% too low."}, "notes": ["The force constants are from frozen waves at 5 distinct wavevectors, on a superlattice that is at least 13 Å across.", "The LO–TO splitting is from Born charges and ε∞ found by perturbation theory with r²SCAN.", "The sums over the modes are given whether or not the crystal survives to each temperature, and leave out anharmonicity and thermal expansion.", "An instability between the calculated wavevectors could be missed, as could a weak one to a uniform strain.", "The Debye temperature is that of a Debye spectrum with the same mean frequency, and can lie far from the usual one, which rests on the sound waves.", "The dispersion's lines are in the reciprocal axes of the conventional cell, and run from Γ up to the wave that doubles the primitive cell. A point with * is interpolated, which is least sure for the lowest branches, and can make a real mode imaginary. At ζ = 0 the longitudinal modes have their shift for that direction.", "Wavevectors q are in the reciprocal axes of the conventional cell."], "caution": "The crystal's structure or ground state is in some doubt; see the notes after the results.", "values": {"has_imaginary_modes": false, "highest_frequency_cm-1": 521, "optical_frequencies_at_gamma_cm-1": [37, 56, 60, 65, 69, 70, 72, 73, 82, 83, 97, 105, 114, 126, 138, 143, 161, 169, 204, 209, 356, 370, 386, 391, 510, 517, 521], "frequencies_at_zone_boundary_cm-1": {"q = (0, 0, 1)": [31, 37, 38, 44, 46, 51, 68, 69, 70, 72, 75, 90, 91, 97, 111, 116, 127, 136, 142, 162, 170, 205, 207, 356, 367, 384, 396, 511, 516, 521], "q = (1/2, 1/2, 1/2)": [37, 37, 45, 48, 59, 65, 68, 70, 74, 74, 79, 86, 90, 99, 102, 108, 130, 134, 139, 163, 166, 205, 207, 356, 367, 388, 391, 511, 517, 520], "q = (0, 1, 0)": [45, 47, 49, 50, 60, 69, 74, 77, 78, 79, 79, 82, 84, 94, 98, 112, 121, 132, 139, 161, 164, 205, 206, 355, 369, 390, 392, 511, 518, 520], "q = (1, 0, 0)": [49, 51, 54, 58, 59, 66, 67, 68, 70, 79, 84, 86, 91, 96, 106, 107, 123, 133, 135, 159, 165, 205, 207, 355, 366, 388, 391, 512, 517, 520]}, "dispersion_cm-1": {"(ζ, 0, 0)": {"ζ = 0": [0, 0, 0, 37, 56, 63, 65, 69, 70, 72, 73, 82, 83, 97, 105, 126, 134, 138, 143, 161, 169, 204, 209, 356, 370, 391, 393, 510, 517, 521], "ζ = 1/2*": [34, 37, 46, 54, 54, 63, 63, 66, 74, 74, 78, 79, 90, 96, 107, 119, 128, 133, 138, 163, 165, 206, 207, 356, 367, 389, 391, 511, 517, 520], "ζ = 1": [49, 51, 54, 58, 59, 66, 67, 68, 70, 79, 84, 86, 91, 96, 106, 107, 123, 133, 135, 159, 165, 205, 207, 355, 366, 388, 391, 512, 517, 520]}, "(0, ζ, 0)": {"ζ = 0": [0, 0, 0, 37, 56, 59, 65, 69, 70, 73, 73, 82, 83, 97, 105, 114, 126, 143, 160, 169, 170, 204, 209, 356, 370, 386, 391, 510, 517, 521], "ζ = 1/2*": [30, 38, 43, 56, 58, 61, 65, 67, 72, 77, 80, 81, 82, 96, 101, 106, 129, 135, 158, 163, 165, 205, 207, 355, 369, 389, 390, 511, 517, 520], "ζ = 1": [45, 47, 49, 50, 60, 69, 74, 77, 78, 79, 79, 82, 84, 94, 98, 112, 121, 132, 139, 161, 164, 205, 206, 355, 369, 390, 392, 511, 518, 520]}, "(0, 0, ζ)": {"ζ = 0": [0, 0, 0, 37, 56, 59, 65, 69, 70, 72, 73, 82, 83, 97, 114, 126, 130, 138, 143, 161, 169, 204, 209, 356, 370, 386, 395, 510, 517, 521], "ζ = 1/2*": [19, 21, 35, 37, 54, 58, 61, 67, 72, 72, 75, 84, 87, 97, 115, 123, 126, 137, 143, 161, 169, 205, 208, 356, 368, 385, 396, 511, 516, 521], "ζ = 1": [31, 37, 38, 44, 46, 51, 68, 69, 70, 72, 75, 90, 91, 97, 111, 116, 127, 136, 142, 162, 170, 205, 207, 356, 367, 384, 396, 511, 516, 521]}}, "density_of_states": {"bin_width_cm-1": 40, "percent_of_modes": [5, 31, 17, 10, 7, 7, 0, 0, 3, 10, 0, 0, 9, 1]}, "mean_frequency_cm-1": 178, "mean_frequency_by_element_cm-1": {"Rb": 74, "P": 247}, "debye_temperature_of_the_mean_frequency_K": 341, "widest_gap_cm-1": 146, "branch_groups": [{"branches": 21, "range_cm-1": [0, 170], "kinetic_energy_percent": {"Rb": 57, "P": 43}}, {"branches": 2, "range_cm-1": [204, 209], "kinetic_energy_percent": {"P": 99}}, {"branches": 1, "range_cm-1": [355, 356], "kinetic_energy_percent": {"P": 100}}, {"branches": 1, "range_cm-1": [366, 370], "kinetic_energy_percent": {"P": 100}}, {"branches": 2, "range_cm-1": [384, 396], "kinetic_energy_percent": {"P": 100}}, {"branches": 3, "range_cm-1": [510, 521], "kinetic_energy_percent": {"P": 100}}], "zero_point_energy_meV_per_atom": 33.1, "vibrational_free_energy_meV_per_atom": {"50 K": 32, "100 K": 25, "200 K": 1, "298 K": -34, "600 K": -182, "1000 K": -438}, "vibrational_entropy_J_per_K_mol_atoms": {"50 K": 7.1, "100 K": 16.6, "200 K": 29.6, "298 K": 38.4, "600 K": 54.9, "1000 K": 67.5}, "isochoric_heat_capacity_J_per_K_mol_atoms": {"50 K": 10.7, "100 K": 16.4, "200 K": 20.9, "298 K": 22.8, "600 K": 24.3, "1000 K": 24.7}, "isochoric_specific_heat_at_298_K_J_per_g_K": 0.431, "mean_on_site_force_constant_N_per_m": {"Rb": 31, "P": 159}, "rms_displacement_along_one_axis_at_298_K_Å": {"Rb": 0.156, "P": 0.155}, "rms_displacement_along_one_axis_at_0_K_Å": {"Rb": 0.055, "P": 0.063}, "rms_displacement_by_axis_at_298_K_Å": {"Rb": {"a": 0.158, "b": 0.145, "c": 0.163}, "P": {"a": 0.125, "b": 0.196, "c": 0.134}}}, "structure": {"cell": {"a": 8.931, "b": 9.609, "c": 14.53}, "sites": [["Rb", "8f", 0.25, 0.25, 0.25], ["Rb", "8h", 0, 0.22, 0], ["P", "8i", 0, 0, 0.3508], ["P", "16n", 0.2083, 0, 0.4259]], "relaxed_in": "r²SCAN+rVV10", "starting_structure": "a measured one from the Crystallography Open Database"}, "ground_state": {"method": "r²SCAN+rVV10", "program": "dft", "energy_above_hull_meV_per_atom": 0, "magnetic_order": "none"}, "notes_on_the_results": {"notes": ["The optical frequencies at Γ are without the shift of the longitudinal modes, which takes none above the highest.", "The zone's boundary is listed only where a wave doubles the cell. The softest mode there has 56% of its kinetic energy on Rb and 44% on P, and moves the atoms mostly along a.", "The remaining notes are on the crystal's structure and ground state.", "At its size, the gap in r²SCAN+rVV10 is typically 20 to 40% too narrow, by our tests, and can be under half the real one."]}, "run_times": {"this_property": ["r²SCAN+rVV10 single point (10 atoms, 128 k-points): 17 s on 4 vCPUs (AMD EPYC).", "r²SCAN+rVV10 single point, 40 runs: from 8 s (10 atoms, 128 k-points) to 23 s (20 atoms, 64 k-points) on 16 vCPUs (AMD EPYC), summing to 11 min.", "r²SCAN DFPT permittivity and Born charges with their ground state (10 atoms, 75 k-points, further k-points of its own for the field's response): 24 s on 16 vCPUs (AMD EPYC).", "phonopy, phonon spectrum and thermal properties from given force constants (10 atoms): 2 s on 4 vCPUs (AMD EPYC).", "phonopy, phonon density of states from given force constants (10 atoms): 2 s on 4 vCPUs (AMD EPYC).", "phonopy, phonon dispersion from given force constants (10 atoms): 2 s on 4 vCPUs (AMD EPYC).", "Together these used 3.0 vCPU-hours."]}}